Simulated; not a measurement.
{"formula": "Cs2Li2CoO4", "space_group": "P-1", "property": "effective masses", "method": {"name": "r²SCAN+U without spin–orbit coupling or phonons, as the bare bands' conductivity masses, averaged over each edge's carriers at 300 K", "program": "The DFT code and BoltzTraP2 26.3.1"}, "notes": ["A carrier's mass is the harmonic mean over directions.", "The distance to the next band is the least at one k-point, among the states within 0.1 eV of the edge.", "The moments are held in their order, which a real crystal may have lost at 300 K. Another order, even of nearly the same energy, can halve or double a heavy mass.", "Values are capped at 50 mₑ. A heavier mass is only rough, and the interpolation's noise can make it far too light.", "These masses can depend strongly on the U, and with the same U two codes differed by a quarter in one of our tests. Real carriers in such a crystal may hop as small polarons, which are left out.", "Coordinates of k are in the reciprocal axes of the conventional cell.", "The remaining notes are on the crystal's structure and ground state.", "In our tests on oxides, the gap in r²SCAN with a U missed measured ones by 0.5 eV on average, and was about as often too wide as too narrow.", "r²SCAN+U can choose the wrong magnetic order, or give one to a crystal that really has none."], "caution": "Some of these results are doubtful; see the notes after them.", "structure": {"cell": {"a": 5.716, "b": 5.846, "c": 9.289, "alpha": 84.14, "beta": 74.86, "gamma": 87.01}, "sites": [["Cs", "2i", 0.0117, 0.149, 0.2865], ["Cs", "2i", 0.2815, 0.7232, 0.0216], ["Li", "2i", 0.1985, 0.5878, 0.4216], ["Li", "2i", 0.4211, 0.1856, 0.4458], ["Co", "2i", 0.3631, 0.318, 0.7088], ["O", "2i", 0.1372, 0.3572, 0.5997], ["O", "2i", 0.2401, 0.202, 0.8947], ["O", "2i", 0.3978, 0.8629, 0.4026], ["O", "2i", 0.476, 0.4266, 0.2874]], "relaxed_in": "r²SCAN+U (U = 2.3 eV on Co)", "starting_structure": "a calculated one from the Open Quantum Materials Database"}, "values": {"electron_mass_mₑ": 42, "electron_masses_by_direction_mₑ": {"at 3° from b": 16, "at 4° from the normal to the bc plane": "over 50", "at 7° from c": "over 50"}, "electron_density_of_states_mass_mₑ": 21, "effective_density_of_conduction_states_at_300_K_per_cm3": 2.5e+21, "conduction_bottom_at": "near k = (0.22, −0.04, 0.53)", "distance_to_the_next_conduction_band_of_its_spin_eV": 0.04, "hole_mass_mₑ": 13, "hole_masses_by_direction_mₑ": {"at 3° from b": 5.0, "at 16° from a": "over 50", "at 15° from the normal to the ab plane": "over 50"}, "hole_density_of_states_mass_mₑ": 12, "effective_density_of_valence_states_at_300_K_per_cm3": 1.1e+21, "valence_top_at": "zone-boundary point k = (0, 0, 0.5)", "distance_to_the_next_valence_band_of_its_spin_eV": 0.04}, "ground_state": {"method": "r²SCAN+U", "program": "dft", "energy_above_hull_meV_per_atom": 3, "magnetic_order": "antiferromagnetic", "kind_of_order_is_decided_in_this_method": false}, "notes_on_the_results": {"notes": ["The conduction band comes within 0.02 eV of its bottom at the zone-boundary point k = (0, 0, 0.5) too.", "Electrons, whose edge lies at a point near k = (0.22, −0.04, 0.53): 15.9 mₑ at 3° from b, 160 at 4° from the normal to the bc plane and 440 at 7° from c, with a harmonic mean of 42.2. Their band comes within 0.02 eV of that edge at the zone-boundary point k = (0, 0, 0.5), where the gap counts as direct. Their density-of-states mass, with all bands and valleys, is 21.3 mₑ. At the edge's own wavevector, the next band of its spin lies 0.10 eV higher. Among the states within 0.1 eV of the edge, that vertical distance falls to about 0.04 eV.", "Holes, whose edge lies at the zone-boundary point k = (0, 0, 0.5): 4.95 mₑ at 3° from b, 60 at 16° from a and 120 at 15° from the normal to the ab plane, with a harmonic mean of 13.2. Their density-of-states mass, with all bands and valleys, is 12.4 mₑ. At the edge's own wavevector, the next band of its spin lies 0.14 eV lower. Among the states within 0.1 eV of the edge, that vertical distance falls to about 0.04 eV."], "on_the_method": {"known_error": "We have no test on magnets or on bands as narrow as its electrons' and holes', whose masses depend strongly on the functional and the U, and whose real carriers often hop as small polarons."}}, "run_times": {"this_property": ["r²SCAN+U single point with band energies, 5 runs (18 atoms, 150 k-points, spin-polarised): from 47 s (bands at 1 k-point) to 3.3 min (bands at 320 k-points) on 16 vCPUs (Intel Xeon), summing to 9.1 min.", "BoltzTraP2, band interpolation and Boltzmann transport (18 atoms, 14 bands, 334 irreducible k-points): 6 s on 4 vCPUs (AMD EPYC).", "Together these used 2.4 vCPU-hours."]}}